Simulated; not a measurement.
{"material": "amorphous In₇₃Sn₂₇ oxide", "family": "amorphous oxide semiconductors", "design": {"base": "In", "second": "Sn", "second_percent": 27, "third": null, "third_percent": 0, "fourth": null, "fourth_percent": 0}, "nominal_atomic_percent": {"In": 27.7, "O": 62.05, "Sn": 10.25}, "method": "One cell of this glass, which learned potentials quenched from the melt and DFT then relaxed. One cell's values scatter about the glass's. Springs kept the hot anions from pairing. So fast a quench leaves more disorder than a real glass has, and the composition may really crystallise or unmix. VASP then calculated the cells in r²SCAN+rVV10 at one k-point, without spin. A cell counts as relaxed if no force is over 0.15 eV/Å. A learned potential proposes how the ions follow a strain or a field, and directions in which it slides are pinned. That can leave one cell's modulus a fifth too high. The moduli are Voigt's averages, an upper bound. Neighbours are counted within 1.32 times the cation's usual distance to its three nearest anions, and their means are over the cations. The mean bond length averages each kind of bond's median. The formation energy is from the elements' crystals and molecules, whose runs had their own cutoff and k-meshes, with no correction. The electrons' responses are plain r²SCAN's. ε∞ is from our DFT code, by perturbation theory on a 3×3×3 mesh, with the cells as VASP had relaxed them. The ions' part of κ is VASP's, with Born charges from a finite field at one k-point. The spectrum is VASP's, of independent electrons on a 3×3×3 mesh, with the empty bands raised by HSE06's shift. Tauc's line is fitted where α is 30,000 to 200,000 per cm, and no gap is given where it ends well below the cells' lowest transitions. The index is at 633 nm, from our DFT code's ε∞, with that spectrum's dispersion.", "check_against_measurements": {"summary": "Against measurements on dense films and bulk glasses of oxides and oxynitrides, this method's mean error, and its root-mean-square error in a change, were: density 1% low and 5% (45 cases); Young's modulus 18% low and 21% (29 cases); index 1% high and 3% (34 cases); dielectric constant κ 3% low and 37% (76 cases); Tauc gap 13% low and 23% (31 cases, and 1 with no value). Over amorphous materials of all sorts, they were 1% high and 2% for 50 bond lengths, and 1% high and 13% for 53 coordination numbers. No formation energy or thermal conductivity was compared. Those cases had ε∞ from VASP's finite field at one k-point, so the index and κ with our DFT code's ε∞ haven't been compared with measurements.", "properties": {"density": {"bar": "met", "least_change_taken_as_resolved": "12%"}, "Young's modulus": {"bar": "missed, with an error in a change of 21% (23% among films), against a bar of 11% and 64% for predicting no change", "least_change_taken_as_resolved": "26%"}, "refractive index": {"bar": "missed, with an error in a change of 4.1% among films, against a bar of 3.5% and 19% for predicting no change", "least_change_taken_as_resolved": "7%"}, "dielectric constant κ": {"bar": "missed, with an error in a change of 37% (45% among films), against a bar of 15% and 90% for predicting no change", "least_change_taken_as_resolved": "57%"}, "mean bond length": {"bar": "missed, with an error in a change of 2.7% among films, against a bar of 2% and 22% for predicting no change", "least_change_taken_as_resolved": "4%"}, "mean coordination number": {"bar": "missed, with an error in a change of 13% (15% among films), against a bar of 10% and 69% for predicting no change", "least_change_taken_as_resolved": "17%"}}}, "atoms_in_the_cell": {"In": 28, "O": 64, "Sn": 11}, "density_g_per_cm3": 6.953, "youngs_modulus_gpa": 135.163, "mean_coordination": 5.949, "mean_bond_length_angstrom": 2.14, "formation_energy_ev_per_atom": -1.81, "static_dielectric_constant": 14.679, "refractive_index": 2.179, "bulk_modulus_gpa": 128.141, "shear_modulus_gpa": 51.036, "electronic_dielectric_constant": 4.476, "hse06_gap_between_levels_at_gamma_ev": 2.208, "failures": [], "structure_from_the_learned_potential": {"cubic_cell_side_angstrom": 10.987, "positions_angstrom": {"In": [[8.021, 8.297, 0.698], [10.126, 4.284, 10.001], [1.418, 5.539, 2.119], [1.686, 4.209, 7.898], [0.256, 10.026, 9.592], [4.346, 4.138, 0.206], [5.882, 2.088, 6.42], [4.951, 7.532, 1.953], [9.047, 0.154, 1.111], [4.158, 1.495, 9.36], [0.673, 0.463, 3.294], [2.623, 8.777, 3.984], [5.02, 8.915, 9.735], [2.501, 7.791, 7.309], [5.659, 10.473, 3.57], [5.32, 9.932, 6.646], [6.459, 4.286, 3.959], [10.748, 6.378, 5.114], [2.435, 0.537, 6.226], [0.834, 3.431, 4.914], [3.392, 5.613, 4.516], [7.229, 6.223, 9.484], [8.494, 1.101, 4.693], [10.202, 7.191, 8.478], [8.228, 8.537, 3.893], [10.573, 1.545, 7.796], [9.819, 3.33, 2.382], [10.593, 9.562, 6.268]], "O": [[1.178, 2.444, 6.777], [5.128, 3.619, 2.063], [9.415, 0.346, 6.389], [6.083, 7.586, 0.107], [9.81, 10.052, 3.111], [10.19, 9.464, 0.439], [2.374, 1.232, 1.919], [0.21, 3.909, 0.868], [0.539, 7.599, 6.724], [10.907, 4.828, 3.453], [6.413, 8.658, 5.242], [0.515, 5.564, 9.147], [0.56, 2.759, 9.427], [3.01, 6.134, 8.523], [7.658, 0.761, 2.728], [7.661, 2.912, 5.455], [2.201, 1.715, 4.453], [0.962, 10.773, 7.633], [3.064, 2.579, 10.774], [2.574, 4.071, 3.253], [7.777, 3.563, 2.516], [3.942, 10.339, 5.031], [10.341, 2.046, 4.058], [10.254, 4.564, 6.05], [4.107, 9.451, 2.446], [9.711, 0.556, 9.471], [6.546, 0.322, 5.361], [5.03, 1.051, 2.312], [6.991, 1.122, 8.352], [9.613, 9.202, 8.238], [3.631, 3.432, 8.257], [10.698, 1.41, 1.503], [8.106, 4.427, 10.37], [5.879, 6.75, 7.761], [4.817, 5.109, 5.993], [8.144, 1.921, 0.281], [8.888, 7.188, 10.188], [8.654, 5.907, 7.923], [5.006, 2.831, 4.616], [4.313, 0.914, 7.331], [1.824, 5.099, 5.861], [7.517, 5.601, 5.302], [5.719, 2.508, 10.555], [2.738, 5.369, 0.428], [6.498, 3.752, 7.783], [1.142, 8.19, 9.174], [9.103, 7.449, 2.294], [3.854, 9.159, 7.984], [0.77, 7.514, 3.668], [1.691, 0.176, 10.574], [6.54, 9.369, 8.3], [5.52, 6.2, 3.666], [9.118, 3.098, 8.217], [0.657, 7.014, 0.834], [5.412, 5.263, 9.897], [4.478, 10.791, 10.584], [9.384, 8.012, 5.431], [3.619, 7.541, 5.515], [3.348, 8.324, 0.045], [1.196, 10.163, 4.963], [1.512, 9.71, 2.204], [6.727, 8.902, 2.51], [3.102, 6.881, 2.802], [7.603, 10.155, 10.815]], "Sn": [[3.669, 2.351, 3.155], [4.766, 5.046, 8.022], [1.211, 2.08, 0.266], [2.042, 6.856, 10.331], [6.587, 2.153, 1.551], [10.871, 8.447, 2.073], [5.92, 6.82, 5.701], [7.454, 2.735, 9.464], [8.395, 4.368, 6.704], [8.099, 10.453, 8.866], [3.022, 10.333, 0.932]]}}, "structure_relaxed_by_dft": {"cubic_cell_side_angstrom": 10.981, "positions_angstrom": {"In": [[8.014, 8.294, 0.694], [10.12, 4.296, 10.012], [1.418, 5.53, 2.124], [1.69, 4.206, 7.899], [0.251, 10.018, 9.577], [4.344, 4.134, 0.22], [5.876, 2.091, 6.421], [4.947, 7.52, 1.943], [9.041, 0.162, 1.075], [4.159, 1.49, 9.355], [0.668, 0.453, 3.294], [2.625, 8.769, 3.982], [5.018, 8.904, 9.714], [2.486, 7.796, 7.297], [5.66, 10.456, 3.562], [5.299, 9.933, 6.634], [6.46, 4.288, 3.969], [10.732, 6.366, 5.113], [2.428, 0.537, 6.226], [0.838, 3.422, 4.918], [3.392, 5.61, 4.52], [7.219, 6.222, 9.495], [8.486, 1.101, 4.689], [10.192, 7.183, 8.472], [8.222, 8.524, 3.885], [10.569, 1.55, 7.797], [9.814, 3.32, 2.385], [10.573, 9.552, 6.253]], "O": [[1.188, 2.44, 6.782], [5.13, 3.617, 2.076], [9.408, 0.354, 6.389], [6.076, 7.576, 0.094], [9.802, 10.037, 3.131], [10.181, 9.459, 0.439], [2.382, 1.229, 1.914], [0.22, 3.908, 0.879], [0.525, 7.589, 6.716], [10.893, 4.824, 3.463], [6.419, 8.663, 5.235], [0.521, 5.56, 9.147], [0.547, 2.757, 9.43], [3.014, 6.141, 8.518], [7.667, 0.763, 2.714], [7.657, 2.918, 5.446], [2.199, 1.709, 4.453], [0.954, 10.763, 7.627], [3.056, 2.587, 10.753], [2.576, 4.064, 3.25], [7.774, 3.572, 2.516], [3.931, 10.334, 5.019], [10.333, 2.039, 4.06], [10.256, 4.553, 6.068], [4.11, 9.442, 2.437], [9.696, 0.558, 9.475], [6.549, 0.324, 5.353], [5.032, 1.045, 2.313], [6.982, 1.127, 8.34], [9.59, 9.192, 8.224], [3.637, 3.427, 8.241], [10.694, 1.402, 1.502], [8.098, 4.433, 10.374], [5.872, 6.765, 7.763], [4.828, 5.102, 5.987], [8.15, 1.936, 0.28], [8.903, 7.166, 10.198], [8.635, 5.908, 7.926], [4.998, 2.828, 4.622], [4.304, 0.913, 7.324], [1.824, 5.104, 5.862], [7.525, 5.616, 5.308], [5.716, 2.501, 10.553], [2.746, 5.374, 0.437], [6.498, 3.76, 7.785], [1.138, 8.184, 9.167], [9.101, 7.436, 2.29], [3.839, 9.162, 7.979], [0.77, 7.506, 3.672], [1.688, 0.173, 10.565], [6.532, 9.367, 8.272], [5.537, 6.208, 3.657], [9.11, 3.096, 8.216], [0.663, 7.011, 0.837], [5.408, 5.251, 9.897], [4.479, 10.779, 10.569], [9.366, 7.997, 5.431], [3.64, 7.54, 5.52], [3.34, 8.324, 0.038], [1.193, 10.149, 4.964], [1.509, 9.702, 2.197], [6.728, 8.893, 2.493], [3.106, 6.876, 2.804], [7.587, 10.148, 10.787]], "Sn": [[3.671, 2.344, 3.159], [4.763, 5.053, 8.019], [1.211, 2.075, 0.264], [2.044, 6.852, 10.325], [6.586, 2.154, 1.554], [10.865, 8.438, 2.073], [5.92, 6.827, 5.704], [7.449, 2.739, 9.459], [8.391, 4.367, 6.705], [8.088, 10.451, 8.84], [3.024, 10.322, 0.926]]}}, "run_times": ["r²SCAN response to a field in our DFT code, 4 runs (100 to 103 atoms): 30 to 36 s each on one H100."]}